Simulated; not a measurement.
{"formula": "LiIrSb", "space_group": "P4/nmm", "property": "relaxed structure and formation energy", "method": {"name": "r²SCAN", "program": "our DFT code", "known_error": "On compounds other than oxides and halides in our tests, it missed measured formation enthalpies by 0.06 eV per atom and volumes by 1.6% on average. Its competing phases and elements may have used any of our builds. Put on one zero, their energies agreed within 0.13 meV per atom in nine of ten, but about one magnetic run in fifty ended in another state."}, "notes": ["A learned potential took the relaxation's first steps, and DFT finished it. No distortion of lower symmetry was looked for, except any that an order of spins or orbitals brings, so the crystal may be unstable against one.", "The values with spin–orbit coupling rest on a further run, with no atom moved. All the others leave it out. In our tests on six compounds, our DFT code and VASP differed by 0.01 eV per atom on average in the coupling's effect on the formation energy.", "The hull is built from a list of measured and predicted phases of these elements, in the same method. Most of those were relaxed by a learned potential and then loosely by DFT, which in a few left the potential's cell as it was.", "In our tests the cohesive energies of 22 transition metals missed by 0.4 eV per atom on average, and a compound carries its elements' errors in proportion.", "The states at the Fermi level are averaged over about 0.1 eV.", "The formation energy is relative to bcc Li, fcc Ir and rhombohedral Sb.", "Our list of phases has no other structure of this formula, so none was compared."], "values": {"formation_energy_eV_per_atom": -0.479, "energy_above_hull_meV_per_atom": 0, "cohesive_energy_eV_per_atom": 4.23, "band_gap_eV": 0.0, "states_at_fermi_level_per_eV_per_atom": 0.46, "unenhanced_sommerfeld_coefficient_mJ_per_K2_per_mol_of_atoms": 1.08, "density_g_per_cm3": 9.68, "volume_Å3_per_atom": 18.35, "magnetic_order": "none", "formation_energy_with_spin_orbit_eV_per_atom": -0.461, "band_gap_with_spin_orbit_eV": 0.0, "states_at_fermi_level_with_spin_orbit_per_eV_per_atom": 0.48, "dimensions_of_bonding": 3, "is_polar": false, "nearest_neighbours_Å": {"Ir–Sb": 2.65, "Li–Ir": 2.75}, "neighbours": {"Li": "4 Ir at 2.75 Å and 5 Sb (1 at 2.91 and 4 at 2.95 Å) [1 more Sb at 3.44 Å]", "Ir": "4 Sb at 2.65 Å, 4 Li at 2.75 Å and 4 Ir at 2.94 Å", "Sb": "4 Ir at 2.65 Å and 5 Li (1 at 2.91 and 4 at 2.95 Å) [1 more Li at 3.44 Å]"}, "lowest_mixture_of_other_formulas": [{"formula": "IrSb2", "space_group": "P2_1/c", "share_of_atoms": 0.368, "formation_energy_eV_per_atom": -0.434, "structure_is_from": "the Materials Project"}, {"formula": "Li3Sb", "space_group": "P6_3/mmc", "share_of_atoms": 0.351, "formation_energy_eV_per_atom": -0.742, "structure_is_from": "the Materials Project"}, {"formula": "LiIr3", "space_group": "Imm2", "share_of_atoms": 0.281, "formation_energy_eV_per_atom": -0.199, "structure_is_from": "the Materials Project"}], "energy_above_that_mixture_meV_per_atom": -3}, "structure": {"origin_choice": 2, "cell": {"a": 4.163, "c": 6.353}, "sites": [["Li", "2c", 0.25, 0.25, 0.2836], ["Ir", "2a", 0.75, 0.25, 0], ["Sb", "2c", 0.25, 0.25, 0.7421]], "relaxed_in": "r²SCAN", "before_relaxation": {"source": "a calculated one from the Alexandria database", "space_group": "P4/nmm", "origin_choice": 2, "cell": {"a": 4.19, "c": 6.365}, "sites": [["Li", "2c", 0.25, 0.25, 0.2827], ["Ir", "2a", 0.75, 0.25, 0], ["Sb", "2c", 0.25, 0.25, 0.7387]]}}, "notes_on_the_results": {"notes": ["The relaxed crystal is itself among the listed phases, one from Alexandria.", "No lower state came from starting with parallel or opposed spins."]}, "run_times": {"relaxation_and_ground_state": ["The learned potential PET-MAD, first guess at the structure, which DFT may not use (6 atoms): 12 s on 4 vCPUs (AMD EPYC).", "Our DFT code, r²SCAN single point, 12 runs: from 5 s (6 atoms, 294 k-points, light settings) to 15 s (12 atoms, 144 k-points, spin-polarised, light settings) on 4 vCPUs (Intel Xeon), summing to 1.9 min.", "Our DFT code, r²SCAN single point (12 atoms, 150 k-points, spin-polarised, light settings): 6 s on 16 vCPUs (AMD EPYC).", "Our DFT code, r²SCAN relaxation (6 atoms, 384 k-points, 6 steps): 12 s on 4 vCPUs (Intel Xeon).", "Our DFT code, r²SCAN single point with band energies (6 atoms, 384 k-points, bands at 193 k-points): 9 s on 4 vCPUs (Intel Xeon).", "Our DFT code, r²SCAN single point with density of states (6 atoms, 245 k-points, 1,960-point k-mesh for the density of states): 11 s on 4 vCPUs (Intel Xeon).", "Our DFT code, r²SCAN+SOC single point with density of states (6 atoms, 245 k-points, 1,960-point k-mesh for the density of states): 11 s on 16 vCPUs (Intel Xeon).", "Together these used 15 vCPU-minutes."]}}